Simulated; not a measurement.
{"formula": "Ti3V2Mo3", "space_group": "Immm", "property": "optical response and colour of a metal", "method": {"name": "r²SCAN", "program": "dft", "known_error": "In our tests on 21 metals, its reflectance near 633 nm missed the measured one by 4 percentage points in the median, but by 19 to 28 in copper, TiN and AuAl₂, and in an earlier test by 38 in VN."}, "notes": ["The spectrum is that of independent particles, without local fields or spin–orbit coupling. The free electrons' damping isn't calculated, but taken as 0.1 eV. The transitions between bands are smeared by 0.1 eV, and their lifetimes, which would smooth peaks and dips, are left out.", "A reflectance is a flat surface's at normal incidence, and the colour is that of its mirror reflection in daylight. They and ε are means over polarisations. The film is free-standing and has that mean ε, and the sunlight is AM1.5G. The sphere is far smaller than the wavelength, and a value for a range is a mean over photon energy. The dip is the lowest clear local minimum from 390 to 750 nm, and its place is only rough.", "The lowest plasmon is taken as the first energy at which ε₁ rises through zero with an ε₂ under 2, or under 5 if that zero is sharp. The strongest peak of energy loss can lie far higher. Over 8 eV ε₁ often grazes zero, so the plasmon can be many eV wide, and another zero could have counted. Its energy hasn't been tested against measurement."], "structure": {"cell": {"a": 3.158, "b": 4.582, "c": 16.914}, "sites": [["Ti", "2a", 0, 0, 0], ["Ti", "4j", 0.5, 0, 0.3755], ["V", "4i", 0, 0, 0.2438], ["Mo", "2c", 0.5, 0.5, 0], ["Mo", "4j", 0.5, 0, 0.1346]], "relaxed_in": "r²SCAN", "starting_structure": "a calculated one from the Alexandria database"}, "values": {"unscreened_plasma_energy_of_free_electrons_eV": 4.94, "least_unscreened_plasma_energy_over_polarisations_eV": 4.18, "polarisation_of_plasmon_and_onset": "along a", "lowest_plasmon_eV": 10.79, "interband_onset_eV": null, "reflectance_percent": {"450 nm": 53, "550 nm": 61, "633 nm": 59, "650 nm": 59}, "permittivity_at_633_nm": {"ε1": -1.7, "ε2": 27}, "dip_in_reflectance": {"wavelength_nm": 390, "reflectance_percent": 50}, "interband_ε2": {"0.5 eV": 130, "0.75 eV": 69, "1 eV": 43, "1.25 eV": 32, "1.5 eV": 30, "2 eV": 27, "3 eV": 18, "5 eV": 13}, "plasmonic_quality_−ε1/ε2_at_633_nm": 0.06, "colour_CIELAB": {"L*": 82, "a*": -2, "b*": 6, "C*": 6}, "sunlight_absorbed_by_an_opaque_piece_percent": 34, "daylight_through_a_10_nm_film_percent": 17, "width_of_hyperbolic_range_eV": 0.0, "absorption_of_a_small_sphere_in_water_um2_per_um3": {"400 to 700 nm": 12, "700 to 1350 nm": 4.1}, "mean_interband_ε2_from_800_to_2500_nm": 54}, "ground_state": {"method": "r²SCAN", "program": "dft", "energy_above_hull_meV_per_atom": 60, "magnetic_order": "none"}, "notes_on_the_results": {"notes": ["The free electrons' plasma energy is 4.94 eV (5.8 along a, 4.8 along b and 4.2 along c). The plasmon is given for light polarised along a, where the crystal conducts best. That polarisation's ε₁ first rises through zero at 2.79 eV, but with an ε₂ of 19 that is too damped to count as a plasmon. The lowest zero that is sharp, or has little loss, is the plasmon at 10.79 eV.", "Up to 8 eV, the mean ε₂ of the transitions between bands has local peaks of 24 at 3.7 eV and 4.7 at 7.6 eV. For light polarised along a, the ε₂ of the transitions between bands is already over 1 at 0.3 eV, the lowest energy that is looked at, so no onset is given. A clear window, in which it stays under 1 just above the plasmon, is looked for only where the plasmon lies under 5 eV.", "At 633 nm, depending on the polarisation, it reflects 59% along a, 57% along b and 62% along c, a contrast of 5 points.", "The absorption of a small sphere of it in water has no strong, clear peak between 0.5 and 5 eV, but rises to 34 μm² per μm³ by 5 eV. The sphere's plasmon needs ε₁ near −3.5 and a small ε₂.", "From 2.65 eV to 2.94 eV, ε₁ is negative for one polarisation and positive for another, and that is the widest of several such stretches. But to count as hyperbolic it has to be larger in size than ε₂ in both, and no such range is 0.05 eV wide. Within that stretch it comes nearest at 2.75 eV, where ε is −0.38 + 19i along a, 1.1 + 16i along b and −1.6 + 21i along c."]}, "run_times": {"this_property": ["r²SCAN single point with independent-particle optics (8 atoms, 512 k-points, 133 bands, k·p interpolation between the k-points): 2.2 min on 4 vCPUs (AMD EPYC)."]}}